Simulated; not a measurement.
{"what": "The passage of one Ta atom through monolayer 1H-WSe₂ with a vacancy of one W and all its six Se neighbours.", "series": ["Metals through monolayer 1H-WSe₂ with a vacancy of one W and all its six Se neighbours (the metal changes)", "Ta through openings in monolayer 1H-WSe₂ (the opening changes)"], "method": "Plane-wave PAW DFT in our DFT code, with a smooth cutoff about 450 eV, Gaussian smearing of 0.01 eV, a dipole correction and a search for lower electronic states at each minimum and top. Structures, and every value that names no other method, are from r²SCAN+rVV10 on Γ alone, at its own lattice constant. The values of HSE06+rVV10, rev-vdW-DF2, RPBE are single points at those structures, and not their own minima or saddles. HSE06's rVV10 has our DFT code's own fitted damping. RPBE has no dispersion. Each value under energies includes the change that r²SCAN+rVV10 gave on a Γ-centred 3×3 k-mesh. The periodic cell is neutral, with one guest, and the sheet free-standing, with no substrate, metal film or field. Energies are static, with no zero-point or thermal terms, and with collinear spin and no spin–orbit coupling.", "search": "The learned potential PET-MAD-S 1.6 proposed the structures: it dropped the atom on up to ten spots of each face (or of one, where they're alike) and put it at 16 random places in the sheet, all within 3.9 Å of the defect's middle. The minima and tops given here were then relaxed in r²SCAN+rVV10, with every atom free and the cell fixed, the tops by a climbing elastic band. The atom was also dropped into the widest channel, and straight over the potential's best landing, in r²SCAN+rVV10 itself. The path is the lowest over all those hops, which may be joined through copies by symmetry. Hops that looked far lower than the highest weren't climbed. No path was tried on which the atom stays behind in place of one of the sheet's, so a lower route may exist.", "lab_check": "The barriers are unchecked, as we found no measured one for a metal's passage through a known opening. Against related measurements, mostly on supported sheets or bulk crystals, r²SCAN+rVV10 missed two of our marks. Taking a top under the free atom's energy plus 0.3 eV as passable, it gave 4 of 5 reported outcomes (3 of them inferred with DFT's help), but not the only one that was blocked, Au at bilayer silica. For K on graphene it gave a binding 46% (0.46 eV) stronger, and a height just over 7% lower, than those on graphite, against marks of 25% and 7%. It met our marks on 6 bond lengths in graphene's holes (1.2% off on average; 4 are EXAFS fits of N-doped carbon powders) and on adatoms' sites and magnetism (5 of 6 right, but not Co's site).", "known_errors": "The search can miss a lower path or minimum. A second one, with other random starts and twice the effort, moved 5 of 58 random cases' barriers by over 0.1 eV: one down by 0.4 eV (53%), and four up by 8 to 14%. Another learned potential led DFT to a barrier over 0.1 eV lower in 2 of 27 (by 4 to 5%), and to such a deeper minimum in 1 of 28 (by 7% of its binding). Cells about twice as large moved 10 barriers by 0.05 eV on average (1.5% of their mean, but 45% of the smallest), and their binding energies by up to 7%, though the cases that depend most on the k-mesh weren't among them. In 4 cases VASP, on the same structures, differed by up to 0.02 eV in the barrier (at most 8%) and up to 0.13 eV in the binding energy (29% of that one).", "definitions": "A minimum counts if the guest has pulled none of the sheet's atoms from its place and lies within 4.7 Å of the defect's axis, or else only where no other was found. A landing is the lowest such one that an atom dropped from that side relaxed into, which can lie within the sheet, or at which the proposed paths stopped at over 2.2 Å from the middle on that side, if the way from there has the same top. A barrier is the path's top over that landing, so it leaves out the energy to get away again afterwards. The binding energy is the free atom's and the empty sheet's, less that of the deepest minimum that counts, which needn't lie on the path. A height is over the sheet's middle plane, as that lies about the atom. The solid metal is bcc Ta.", "doubts": ["Some of these results are doubtful; see the notes after them."], "empty_sheet": {"cell": "W26Se48", "unstrained_lattice_constant_A": 3.299, "faces_are_alike": true, "widest_straight_channel_radius_to_the_nuclei_A": 3.27, "cell_moment_muB": {"r²SCAN+rVV10": 0.0, "HSE06+rVV10": 0.0, "rev-vdW-DF2": 0.0, "RPBE": 0.0}, "highest_filled_and_lowest_empty_level_from_the_upper_vacuum_eV": {"r²SCAN+rVV10": [-5.24, -4.92], "HSE06+rVV10": [-5.53, -4.79]}, "about": "This is the lowest form that was found from starts near the plain cut. One whose atoms have hopped to other sites could be lower.", "largest_move_as_the_opening_relaxed_A": 0.46}, "free_atom_moment_muB": {"r²SCAN+rVV10": 3.0, "HSE06+rVV10": 3.0, "rev-vdW-DF2": 3.0, "RPBE": 3.0}, "outcome": "In r²SCAN+rVV10 the opening holds the atom 7.7 eV more tightly than the perfect sheet does, so getting away costs more than passing.", "energies": {"barrier_from_above_eV": {"r²SCAN+rVV10": 0.74, "HSE06+rVV10": 0.46, "rev-vdW-DF2": 0.51, "RPBE": 0.66}, "binding_energy_eV": {"r²SCAN+rVV10": 9.66, "HSE06+rVV10": 9.27, "rev-vdW-DF2": 9.54, "RPBE": 9.06}, "top_over_the_free_atom_eV": {"r²SCAN+rVV10": -8.92, "HSE06+rVV10": -8.81, "rev-vdW-DF2": -9.04, "RPBE": -8.4}, "deepest_minimum_over_the_solid_metal_eV": {"r²SCAN+rVV10": -1.35}, "top_over_the_solid_metal_eV": {"r²SCAN+rVV10": -0.62}, "deepest_minimum_over_an_adatom_on_the_perfect_sheet_eV": {"r²SCAN+rVV10": -7.67, "HSE06+rVV10": -7.42, "rev-vdW-DF2": -7.72, "RPBE": -7.87}, "top_over_an_adatom_on_the_perfect_sheet_eV": {"r²SCAN+rVV10": -6.93, "HSE06+rVV10": -6.95, "rev-vdW-DF2": -7.21, "RPBE": -7.21}}, "agreement": {"barrier_from_above": "The 4 functionals span 0.28 eV (38% of r²SCAN+rVV10's value), and agree on the sign.", "binding_energy": "The 4 functionals span 0.60 eV (6% of r²SCAN+rVV10's value), and agree on the sign.", "top_over_the_free_atom": "The 4 functionals span 0.64 eV (7% of r²SCAN+rVV10's value), and agree on the sign."}, "rates": {"about": "log₁₀ of the passages a second of an atom at the upper landing, by Arrhenius's law with an assumed, and not calculated, attempt frequency of 10¹³ per second. It leaves out getting away on the far side, and the atom's leaving by easier ways.", "at_100_C": {"r²SCAN+rVV10": 3.0, "HSE06+rVV10": 6.8, "rev-vdW-DF2": 6.1, "RPBE": 4.1, "spread_in_decades": 3.8}, "at_400_C": {"r²SCAN+rVV10": 7.5, "HSE06+rVV10": 9.6, "rev-vdW-DF2": 9.2, "RPBE": 8.1, "spread_in_decades": 2.1}}, "landing_from_above": {"height_A": 0.56, "nearest_neighbours_A": {"Se": [2.63, 2.64, 2.64], "W": [2.98, 2.98, 2.99, 2.99, 3.0, 3.0]}, "guest_hirshfeld_moment_muB": 0.01, "guest_bader_charge_e": 1.32, "sheet_bonds_opened": ["Se–W from 2.66 to 4.01 Å", "Se–W from 2.68 to 3.97 Å", "Se–W from 2.68 to 3.97 Å"], "largest_move_of_a_sheet_atom_A": 1.18, "cell_moment_muB": {"r²SCAN+rVV10": 1.0, "HSE06+rVV10": 1.0, "rev-vdW-DF2": 1.0, "RPBE": 1.0}, "highest_filled_and_lowest_empty_level_from_the_upper_vacuum_eV": {"r²SCAN+rVV10": [-5.19, -5.1], "HSE06+rVV10": [-5.43, -5.13]}}, "top_of_the_path": {"height_A": -0.43, "nearest_neighbours_A": {"W": [2.93, 2.93, 3.02, 3.02, 3.09, 3.09]}, "guest_hirshfeld_moment_muB": 0.18, "guest_bader_charge_e": 0.87, "largest_move_of_a_sheet_atom_A": 0.35, "cell_moment_muB": {"r²SCAN+rVV10": 1.0, "HSE06+rVV10": 1.0, "rev-vdW-DF2": 1.0, "RPBE": 1.0}, "highest_filled_and_lowest_empty_level_from_the_upper_vacuum_eV": {"r²SCAN+rVV10": [-5.39, -5.24], "HSE06+rVV10": [-5.62, -5.21]}, "energy_of_bending_the_sheet_alone_eV": 1.71}, "path": {"about": "From above to below, in r²SCAN+rVV10, without the finer mesh. Energies count from the landing from above, and the images' include the smearing's entropy.", "steps": [{"minimum_eV": 0.0, "height_A": 0.56, "nearest_neighbours_A": {"Se": [2.63, 2.64, 2.64], "W": [2.98, 2.98, 2.99, 2.99, 3.0, 3.0]}}, {"hop": "climbed", "top_eV": 0.85, "images_height_A": [0.56, 0.44, -0.43, -0.52, -0.56], "images_eV": [0.0, 0.31, 0.85, 0.34, 0.0], "images_cell_moment_muB": [1.0, 1.0, 1.0, 1.0, 1.0]}, {"minimum_eV": 0.0, "height_A": -0.56, "nearest_neighbours_A": {"Se": [2.63, 2.64, 2.64], "W": [2.98, 2.98, 2.99, 2.99, 3.0, 3.0]}}], "crosses_this_far_from_the_axis_A": 0.1, "higher_paths_tops_eV": [0.9]}, "structures": {"about": "Cartesian positions in Å, from r²SCAN+rVV10, of the guest and of 24 of the sheet's atoms about its way.", "cell": [[14.846, 8.572, 0.0], [-14.846, 8.572, 0.0], [0.0, 0.0, 17.0]], "empty": ["W 3.24 -0.38 0.00", "Se 4.90 -1.01 1.70", "Se 4.90 -1.01 -1.70", "Se -2.94 1.70 1.58", "Se -2.94 1.70 -1.58", "W -1.34 2.98 0.00", "Se -1.60 4.74 1.70", "Se -1.60 4.74 -1.70", "W 1.35 2.98 0.00", "Se 2.91 1.67 1.58", "Se 2.91 1.67 -1.58", "Se 1.60 4.74 1.71", "Se 1.60 4.74 -1.71", "W -1.91 -2.66 0.00", "Se 0.01 -3.35 1.58", "Se 0.01 -3.35 -1.58", "W 1.95 -2.62 0.00", "Se 3.32 -3.74 1.70", "Se 3.32 -3.74 -1.70", "Se -3.31 -3.75 1.71", "Se -3.31 -3.75 -1.71", "Se -4.90 -0.99 1.70", "Se -4.90 -0.99 -1.70", "W -3.25 -0.33 0.00"], "landing_from_above": ["Ta 0.00 0.00 0.65", "W 2.91 -0.21 -0.01", "Se 4.73 -0.85 1.62", "Se 4.77 -0.92 -1.66", "Se -1.97 1.14 1.96", "Se -3.03 1.75 -1.59", "W -1.27 2.61 -0.01", "Se -1.63 4.52 1.62", "Se -1.59 4.59 -1.65", "W 1.28 2.63 0.00", "Se 1.98 1.15 1.96", "Se 3.04 1.75 -1.57", "Se 1.62 4.53 1.63", "Se 1.59 4.59 -1.66", "W -1.64 -2.42 0.00", "Se 0.00 -2.29 1.96", "Se 0.00 -3.50 -1.57", "W 1.64 -2.42 0.00", "Se 3.11 -3.67 1.62", "Se 3.18 -3.67 -1.66", "Se -3.11 -3.67 1.63", "Se -3.18 -3.67 -1.66", "Se -4.73 -0.85 1.62", "Se -4.77 -0.91 -1.65", "W -2.90 -0.20 -0.01"], "top_of_the_path": ["Ta 0.10 0.06 -0.43", "W 2.97 -0.19 0.04", "Se 4.80 -0.93 1.67", "Se 4.78 -0.92 -1.62", "Se -3.00 1.74 1.66", "Se -2.94 1.72 -1.69", "W -1.34 2.67 0.02", "Se -1.59 4.61 1.66", "Se -1.59 4.60 -1.63", "W 1.32 2.67 0.04", "Se 2.97 1.72 1.69", "Se 2.70 1.56 -1.73", "Se 1.59 4.63 1.67", "Se 1.59 4.59 -1.62", "W -1.61 -2.48 -0.01", "Se 0.01 -3.47 1.66", "Se 0.02 -3.41 -1.69", "W 1.64 -2.50 0.02", "Se 3.20 -3.69 1.66", "Se 3.19 -3.68 -1.63", "Se -3.17 -3.67 1.63", "Se -3.17 -3.67 -1.64", "Se -4.76 -0.91 1.63", "Se -4.76 -0.91 -1.64", "W -2.96 -0.15 -0.01"]}, "notes_on_the_results": {"doubts": ["The finer k-mesh moved r²SCAN+rVV10's barrier from 0.86 to 0.74 eV, so it probably depends on the cell's size too. On that mesh the guest leaves a band partly filled, which at this coverage costs an energy that a lone atom wouldn't pay."]}, "run_times": ["relaxation with r²SCAN+rVV10 in our DFT code (3 atoms): 8 s on 8 vCPUs (AMD EPYC).", "starting structures, relaxed by the learned potential PET-MAD-S 1.6 (74 atoms): 56 s on 4 vCPUs (AMD EPYC).", "r²SCAN+rVV10 relaxations in our DFT code, with searches for lower electronic states, 26 runs (74 to 75 atoms): 590 to 1,868 s each on 16 vCPUs (AMD EPYC, AMD EPYC 9755, Intel Xeon, Intel Xeon 6975P-C, Intel Xeon Platinum 8259CL).", "a search for resting places and paths, by the learned potential PET-MAD-S 1.6 (75 atoms): 140 s on 8 vCPUs (Intel Xeon).", "r²SCAN+rVV10 climbing elastic band in our DFT code, with a search for lower electronic states at its top, 3 runs (75 atoms): 2,974 to 9,692 s each on 16 vCPUs (Intel Xeon).", "single points in our DFT code, with searches for lower electronic states, by r²SCAN+rVV10, rev-vdW-DF2, RPBE, 4 runs (1 to 75 atoms): 84 to 1,413 s each on 16 vCPUs (AMD EPYC).", "HSE06+rVV10 single point in our DFT code, started from r²SCAN+rVV10's, with searches for lower electronic states, 2 runs (75 atoms): 1,465 to 2,937 s each on 16 vCPUs (AMD EPYC, Intel Xeon).", "single points in our DFT code, with searches for lower electronic states, by r²SCAN+rVV10 (74 atoms): 1,938 s on 16 vCPUs (Intel Xeon).", "HSE06+rVV10 single point in our DFT code, started from r²SCAN+rVV10's, with searches for lower electronic states, 2 runs (1 to 74 atoms): 16 to 120 s each on one H200.", "r²SCAN+rVV10 relaxation of the solid metal in our DFT code (1 atoms): 20 s on 8 vCPUs (AMD EPYC)."]}